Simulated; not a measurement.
{"formula": "Rh7Ge", "space_group": "Fm-3m", "property": "electric field gradients and quadrupole couplings", "method": {"name": "r²SCAN", "program": "dft", "known_error": "In our tests on 74 crystals, 83 quadrupole couplings of various elements lay typically 10% from the measured ones, and within 25% four times in five, though small ones can be far off."}, "notes": ["The gradients are for atoms at rest. Vzz is the tensor's principal value of largest size. A site's number counts its element's sites in the structure's order."], "values": {"sites": {"Rh1": {"Vzz_1e21_V_per_m2": 0.0}, "Rh2": {"Vzz_1e21_V_per_m2": 5.21, "asymmetry": 0.06, "Vzz_axis": "along ⟨110⟩ (towards a neighbouring Rh)"}, "Ge": {"Vzz_1e21_V_per_m2": 0.0}}}, "structure": {"cell": {"a": 7.608}, "sites": [["Rh", "4a", 0, 0, 0], ["Rh", "24d", 0, 0.25, 0.25], ["Ge", "4b", 0.5, 0.5, 0.5]], "relaxed_in": "r²SCAN", "starting_structure": "a calculated one from the Alexandria database"}, "ground_state": {"method": "r²SCAN", "program": "dft", "energy_above_hull_meV_per_atom": 36, "magnetic_order": "none"}, "notes_on_the_results": {"notes": ["By Löwdin's projections, Rh2's d orbitals hold 8.22 electrons, and dxy + dx²−y² − (dxz + dyz)/2 − dz² is +0.12, with z along the axis of Vzz. These counts move charge from anions to cations, so they compare only between sites with like neighbours, and to about 0.03 electron. A positive imbalance makes Vzz more positive, but uneven p orbitals, which aren't counted, often outweigh it."]}, "run_times": {"this_property": ["r²SCAN single point with electric field gradients, 2 runs (8 atoms): 11 s (12×12×12 k-mesh) and 22 s (15×15×15 k-mesh) on 4 vCPUs (AMD EPYC).", "r²SCAN single point (8 atoms, 9×9×9 k-mesh): 11 s on 4 vCPUs (AMD EPYC).", "Together these used 2.9 vCPU-minutes."]}}